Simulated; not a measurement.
{"formula": "NaV2O5", "space_group": "Pmmn", "property": "band gap", "method": {"name": "HSE06, without phonons or spin–orbit coupling", "program": "dft", "known_error": "In our tests on seven magnetic oxides of Ti or V, HSE06's gap was 0.9 to 2.2 eV wider than the measured one."}, "notes": ["Whether the gap is direct is judged in the zone of the magnetic cell, which is twice as large as the crystal's primitive cell and folds its bands.", "HSE06 can hold up moments and open a false gap in a compound that is really a metal, as many with one d electron or a mixed valence are.", "The remaining notes are on the crystal's structure and ground state.", "r²SCAN+U can choose the wrong magnetic order, or give one to a crystal that really has none.", "A U can give moments to a compound with one d electron that really has none, as it does the metal SrVO₃, and VO₂, whose ions really pair."], "values": {"band_gap_eV": 1.55, "gap_type": "direct", "least_direct_gap_eV": 1.55, "sizes_of_the_largest_moments_within_atomic_spheres_μB": {"V": 0.4, "O": 0.15}}, "structure": {"origin_choice": 2, "cell": {"a": 3.591, "b": 11.263, "c": 4.814}, "sites": [["Na", "2a", 0.25, 0.25, 0.1385], ["V", "4e", 0.25, 0.5989, 0.3915], ["O", "2b", 0.25, 0.75, 0.519], ["O", "4e", 0.25, 0.0721, 0.4863], ["O", "4e", 0.25, 0.6162, 0.0596]], "relaxed_in": "r²SCAN+U (U = 1 eV on V)", "starting_structure": "a measured one from the Crystallography Open Database"}, "measured": ["The measured optical gap is 0.9 eV, for light polarised along b, an exciton's peak, at 300 K, by spectroscopic ellipsometry, on a single crystal, taken here to be of the form with space group Pmmn (Presura et al., Physical Review B, 2000). In this crystal's measurements the axes have been renamed where needed, so that they should be the calculated cell's. The papers may name them otherwise.", "A measured optical gap includes the effect of vibrations, which usually narrow it, by as much as 1 eV in the widest gaps. The exciton's binding lowers it too, and only some calculations include that. It can lie above a calculated one where the gap is indirect or forbidden, or where it is read from a Tauc plot, which depends on the kind of transition that is assumed."], "ground_state": {"method": "r²SCAN+U", "program": "dft", "energy_above_hull_meV_per_atom": 0, "band_gap_eV": 0.91, "magnetic_order": "antiferromagnetic"}, "run_times": {"this_property": ["HSE06 single point with band energies (32 atoms, 18 k-points, bands at 8 k-points, spin-polarised): 55 s on 16 vCPUs (AMD EPYC)."]}}